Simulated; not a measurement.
{"formula": "TlAgPu2Br8", "space_group": "P2/m", "property": "refractive index and optical absorption", "method": {"name": "r²SCAN+rVV10 by independent particles, moved to HSE06's gap, without excitons, local fields, phonons or spin–orbit coupling", "program": "dft", "known_error": "We have no test on magnets, and in our tests on 54 other crystals with direct gaps over 1.2 eV, it missed the refractive index measured below the gap by 3% on average."}, "notes": ["Spin–orbit coupling, which is left out, splits a partly filled f shell, and may change the gap and this spectrum markedly.", "The onsets share the error of HSE06's gap. We have no test on such magnets, and in our tests on four magnetic dioxides of actinides HSE06 missed the measured gap by 0.3 eV on average.", "The remaining notes are on the crystal's structure and ground state.", "A partly filled 5f shell has several states in r²SCAN, and a calculation can end in one that is up to 0.1 eV per atom above the lowest, with another gap and another ranking of the magnetic orders.", "r²SCAN puts the filled 5f levels of plutonium too high and the empty ones too low, so the real gap may be much wider than r²SCAN's, as it was by 1.5 to 2 eV in our tests of three dioxides.", "With spin–orbit coupling a gap in r²SCAN+rVV10 is usually too narrow, so it needn't be nearer the real one than the gap without.", "r²SCAN+rVV10 can choose the wrong magnetic order, or give one to a crystal that really has none."], "caution": "Some of these results are doubtful; see the notes after them.", "values": {"refractive_index_at_long_wavelengths": 1.92, "electronic_permittivity": 3.67, "refractive_index_at_589_nm": 1.97, "refractive_index_at_589_nm_by_polarisation": {"at 39° from a": 1.9, "along b": 1.99, "at 43° from c": 2.02}, "birefringence_at_long_wavelengths": 0.104, "birefringence_at_589_nm": 0.122, "abbe_number": 23, "onset_of_direct_absorption_at_1_per_μm_eV": 3.04, "onset_above_band_gap_eV": 0.18, "onset_of_direct_absorption_at_10_per_μm_eV": 5.18, "direct_absorption_at_589_nm_per_μm": 0, "efficiency_of_an_ideal_solar_cell_0.5_μm_thick_by_direct_absorption_percent": 3.3}, "structure": {"cell": {"a": 6.727, "b": 8.904, "c": 6.9, "beta": 93.57}, "sites": [["Tl", "1a", 0, 0, 0], ["Ag", "1b", 0, 0.5, 0], ["Pu", "2l", 0.5, 0.2581, 0.5], ["Br", "2m", 0.2673, 0, 0.6211], ["Br", "2n", 0.2586, 0.5, 0.6448], ["Br", "4o", 0.26, 0.2788, 0.1513]], "relaxed_in": "r²SCAN+rVV10", "starting_structure": "a calculated one from the Alexandria database"}, "ground_state": {"method": "r²SCAN+rVV10", "program": "dft", "energy_above_hull_meV_per_atom": 81, "magnetic_order": "antiferromagnetic"}, "notes_on_the_results": {"notes": ["Every transition is moved up by 1.80 eV, which makes the least direct gap 2.87 eV, as in HSE06. That is also its band gap, to within 0.02 eV.", "The transition across r²SCAN+rVV10's least direct gap is forbidden or nearly so: its Kane energy 2|p|²/m is under 0.01 eV. The first transition at that point whose mean Kane energy is 1 eV or more lies 2.77 eV higher.", "Some polarisation reaches 1 per μm at 2.97 eV, and each has done so by 3.53 eV. But they don't all reach it at once until 3.68 eV.", "Up to 10 eV, the mean ε₂, smoothed by 0.1 eV, has peaks of 0.60 at 3.8 eV, 2.8 at 5.8 eV and 5.0 at 7.6 eV.", "Sunlight (AM1.5G) offers 2.7 mA/cm² above the band gap of 2.86 eV, of which a film 500 nm thick on a mirror, with no reflection at its front, absorbs 1.4. With only the radiative loss of a perfect absorber with that gap, a film's efficiency would be 3.3%. That is as uncertain as the absorption near the edge.", "The shift exceeds the gap that it corrects, so the strength of the absorption near the edge is uncertain. Where that absorption is strong, the index is uncertain too, even at long wavelengths. In a magnet one shift for all transitions is crude, and those within an ion's own shell, which colour many such crystals, are missing. With Tl and Pu, spin–orbit coupling could lower the edge by anything from almost nothing to about 1.2 eV, and no value from this spectrum is corrected for that. If p, d or f levels of Tl and Pu form a band edge, spin–orbit coupling mixes them, which can brighten a weak or forbidden transition, though not one that parity forbids, and can shrink the spread between polarisations. r²SCAN+rVV10 misplaces the f levels of Pu, so the transitions from or to them are unreliable.", "The remaining notes are on the crystal's structure and ground state.", "The ground state's moments on plutonium are the spins alone, without the orbital moments that spin–orbit coupling brings. The real moments on plutonium, and their order, may be quite different, or they may vanish."]}, "run_times": {"this_property": ["HSE06 single point with band energies, 2 runs (24 atoms, 12 k-points, bands at 8 k-points, spin-polarised): 17 to 58 min each on 32 vCPUs (Intel Xeon).", "PBEsol+U single point, 2 runs (24 atoms, 4 k-points, spin-polarised): 34 to 50 s each on 4 vCPUs (Intel Xeon).", "PBEsol+U search for the lowest filling of the orbitals (24 atoms, 4 k-points, spin-polarised, light settings): 8.8 min on 4 vCPUs (Intel Xeon).", "r²SCAN+rVV10 single point with independent-particle optics, 2 runs (24 atoms, 48 k-points, spin-polarised): 2.3 min (1 k-point for the optics, 88 empty bands) and 38 min (189 empty bands, k·p interpolation between the k-points) on 16 vCPUs (Intel Xeon).", "Together these used 51 vCPU-hours."]}}